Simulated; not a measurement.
{"formula": "TbIrIn", "space_group": "P-62m", "property": "plasma frequency and Fermi velocity", "method": {"name": "r²SCAN", "program": "Our DFT code and BoltzTraP2 26.3.1", "known_error": "In our tests on 28 metals, its plasma frequencies missed the measured ones by 13% in the median and were mostly too high, most of all in the magnets Fe and FeSn, at 1.7 and 2.6 times the measured."}, "notes": ["BoltzTraP2 interpolated the bands from 240 irreducible k-points. The sums over the Fermi surface are at 300 K, without spin–orbit coupling. The plasma frequency is Drude's, unscreened. All electrons are taken to have one mean free path λ, which isn't calculated. Correlations that make electrons heavier are left out.", "The remaining notes are on the crystal's structure and ground state.", "Tb is calculated as trivalent, with its 4f electrons held in the core, so their moment and levels are left out. Its PAW file is pslibrary's, regenerated with an added f projector that was set by agreement with VASP.", "The ground state's values with spin–orbit coupling are our DFT code's without it, plus the changes that VASP finds in r²SCAN, since our DFT code can't add it with our PAW files that hold 4f electrons in the core."], "values": {"plasma_frequency_eV": 3.2, "rms_fermi_velocity_1e5_m_per_s": 3.76, "resistivity_times_mean_free_path_1e-16_ohm_m2": 19.6, "lowest_plasma_frequency_eV": 2.59, "highest_plasma_frequency_eV": 4.16, "resistivity_times_mean_free_path_along_best_axis_1e-16_ohm_m2": 11.4, "resistivity_times_mean_free_path_along_worst_axis_1e-16_ohm_m2": 30.6}, "structure": {"cell": {"a": 7.461, "c": 3.969}, "sites": [["Tb", "3f", 0.4071, 0, 0], ["Ir", "1a", 0, 0, 0], ["Ir", "2d", "1/3", "2/3", 0.5], ["In", "3g", 0.7448, 0, 0.5]], "relaxed_in": "r²SCAN", "starting_structure": "a calculated one from the Materials Project"}, "ground_state": {"method": "r²SCAN", "program": "our DFT code", "energy_above_hull_meV_per_atom": 0, "magnetic_order_without_4f_moments": "none"}, "notes_on_the_results": {"notes": ["The plasma frequency is 2.59 eV in the ab plane and 4.16 along c, with a root mean square of 3.20. On their own k-mesh, these sums have 0.59 states per eV and atom at the Fermi level.", "The resistivity times λ is 30.6 × 10⁻¹⁶ Ω m² in the ab plane and 11.4 along c, with a harmonic mean of 19.6."]}, "run_times": {"this_property": ["Our DFT code, r²SCAN single point with band energies, 2 runs (9 atoms, 270 k-points): 20 s (bands at 108 k-points) and 28 s (bands at 56 k-points) on 4 vCPUs (AMD EPYC).", "Our DFT code, r²SCAN single point with band energies, 3 runs (9 atoms, 270 k-points): from 19 s (bands at 240 k-points) to 25 s (bands at 320 k-points) on 16 vCPUs (AMD EPYC), summing to 68 s.", "BoltzTraP2, band interpolation and Boltzmann transport, 3 runs (9 atoms, 6 bands): from 4 s (108 irreducible k-points) to 7 s (240 irreducible k-points) on 4 vCPUs (AMD EPYC), summing to 16 s.", "Together these used 22 vCPU-minutes."]}}